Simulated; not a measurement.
{"formula": "Sr2PtAu", "space_group": "Amm2", "property": "orbital make-up of the electronic states", "method": {"name": "r²SCAN, with Löwdin's projections of the states", "program": "our DFT code", "known_error": "In our tests on 61 crystals, our DFT code and VASP agreed within 0.05 eV on a centre and 1 point on a share nine times in ten, but another choice of orbitals often changes a share by 10 to 60% of itself, and typically moves a centre by 0.1 eV, or by 0.3 for an early metal's d and 0.7 for a metal's p."}, "notes": ["Our DFT code projects the states on free atoms' orbitals, made orthogonal by Löwdin's method, and our own script averages over energy, so counts and shares are approximate.", "A shell's centre is the mean energy of the middle 80% of its filled states, over all its element's atoms, and its marks are the means around their 10% and 90% points. Its count includes its share of the bonds, so a formally empty shell has one too.", "Energies are from the Fermi level, and states are counted down to −12 eV. A shell may have gaps between its marks, so its centre is a mean and needn't be a level. Weight in a distant band can pull a mark far out, and the centre too.", "Densities of states are of both spins, and are converged to about 5%, except beside narrow peaks and in dips. Those at the Fermi level are averaged over about 0.1 eV, so beside a steep edge they take in its tail.", "The empty d shell of Sr is projected on for the shares, and not for the counts.", "The d shell of Sr is wide enough to take in part of the neighbours' states, so its weight at the Fermi level can be too high.", "These states are calculated without spin–orbit coupling, which would split Au 5d and Pt 5d."], "caution": "Some of these results are doubtful; see the notes after them.", "values": {"filled_shells": {"Pt 5d": {"electrons_per_atom": 9.5, "centre_eV": -2.5, "lower_mark_eV": -3.8, "upper_mark_eV": -1.9}, "Au 5d": {"electrons_per_atom": 9.8, "centre_eV": -4.87, "lower_mark_eV": -5.2, "upper_mark_eV": -3.8}}, "states_at_the_fermi_level_per_eV_per_atom": 0.39, "mean_states_per_eV_per_atom_in_ranges_from_the_fermi_level": {"−1.5 to 0 eV": 0.19, "−0.3 to 0 eV": 0.33, "0 to 0.3 eV": 0.43, "0 to 1.5 eV": 0.65}, "shares_at_the_fermi_level_percent": {"Sr 4d": 48, "Pt 5d": 8, "Au 5d": 2, "the rest": 42}, "states_at_the_fermi_level_per_eV_per_atom_of_its_element": {"Sr 4d": 0.37, "Pt 5d": 0.12, "Au 5d": 0.031}}, "structure": {"cell": {"a": 4.58, "b": 4.271, "c": 11.368}, "sites": [["Sr", "2a", 0, 0, 0], ["Sr", "2b", 0.5, 0, 0.2789], ["Pt", "2a", 0, 0, 0.7155], ["Au", "2b", 0.5, 0, 0.5653]], "relaxed_in": "r²SCAN", "starting_structure": "a calculated one from the Alexandria database"}, "ground_state": {"method": "r²SCAN", "program": "our DFT code", "energy_above_hull_meV_per_atom": 8, "magnetic_order": "none"}, "notes_on_the_results": {"notes": ["Within 1.5 eV of the Fermi level the density of states, per eV and atom and averaged over about 0.1 eV, is highest (0.99) at +1.40 eV. Within 1.5 eV of the Fermi level it is lowest (0.026) at −1.25 eV.", "The rest of the states lies in shells that aren't named, such as most elements' outer s, or in no orbital, as between the atoms. At the Fermi level it is so large that the named shells are a poor description. Most metals' empty p shells aren't projected on, so their neighbours' counts and shares take in part of that weight.", "The remaining notes are on the crystal's structure and ground state.", "The crystal lies 8 meV per atom above another structure of this formula, one from Alexandria in space group P2_1/m."]}, "run_times": {"this_property": ["Our DFT code, r²SCAN single point with density of states, 2 runs (4 atoms, 648 k-points, 4,046-point k-mesh for the density of states): 26 to 39 s each on 16 vCPUs (Intel Xeon).", "Of these, the runs added for the analysis of the shells (methods run: r²SCAN) used 10 vCPU-minutes.", "Of these, the runs added for the analysis of the Fermi level (methods run: r²SCAN) used 6.9 vCPU-minutes.", "A calculation may also rest on runs that weren't added for it."]}}